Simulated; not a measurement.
{"material": "amorphous SiO₂/largely crystalline HfO₂ with an oxide layer of 50% Ca and 50% Sr", "family": "dipole layers between amorphous silica and largely crystalline hafnia", "design": {"dopant": "Sr", "codopant": "Ca", "share": 50}, "added_cations_1e14_per_cm2": {"Ca": 3.63, "Sr": 3.63}, "method": "Learned potentials made this structure. NEP89 quenched the two films, and PET-MAD relaxed them, and then, with every mass set to 25 u, melted the middle of the stack at 5000 K, held it at 3200 K for 4.5 ps, cooled it to 1400 K in 9 ps and then to 100 K, and relaxed it. r²SCAN at 500 eV (PAW, Γ point, dipole correction) then relaxed it for up to 12 steps, towards 0.12 eV/Å. Atoms tagged 0 stayed where the potentials put them, and those tagged 2 moved as one body. The undoped stacks' and crystalline oxides' values were calculated beforehand in the DFT code, with the same PAW files. A threshold shift is the vacuum step of a blank, which is the same stack with a layer of HfO₂, less this stack's.", "check_against_measurements": "This method missed its check: for six elements, differences between mean shifts were 0.32 V off, where 0.25 was allowed and predicting no change gives 0.44. That supports a large change's direction, and not its size. The other quantities are unchecked. No measured shift was compared for Ca. Measured with Sr alone, in other stacks: the most negative of five caps of unknown dose (Kirsch et al., Applied Physics Letters, 2008), whose shifts were 0.25 to 0.6 V in size (Sivasubramani et al., VLSI Symposium 2007).", "limits": "There is no silicon channel, gate metal or fixed charge, and the layer was put at the interface by hand. The potentials have no explicit long-range electrostatics. PET-MAD's energies favour large dipoles more than r²SCAN's do, so it probably exaggerates differences between layers. The slab's free faces can set its gap. The melt's height is fixed by an assumed volume for each oxide, which the added thickness mostly repeats.", "note": "This is one small glass. Its step scatters from glass to glass by 0.6 to 1.2 V, depending on the layer, so only the mean of many is a prediction. A state's shares are as the DFT code divides it among the atoms, and another division would give other shares.", "zero_of_the_shifts": "The blank only adds HfO₂ to HfO₂, which should shift nothing, yet its vacuum step lies 0.26 ± 0.05 V from that of the stack with no layer, for an unknown cause. So the zero of these shifts is unsure by about that much, and those from the blank were mostly more negative than the measured ones.", "threshold_shift_of_all_cells_V": {"mean": -1.178, "standard_error": 0.075, "cells": 127, "mean_from_the_stack_with_no_layer": -0.917}, "r2SCAN": {"vacuum_step_hafnia_less_silica_eV": 0.388, "slab_gap_eV": 3.444, "highest_filled_state_shares": {"O": 0.95, "Si": 0.0, "Hf": 0.03, "Ca": 0.01, "Sr": 0.01}, "lowest_empty_state_shares": {"O": 0.65, "Si": 0.19, "Hf": 0.02, "Ca": 0.08, "Sr": 0.05}, "threshold_shift_V": -1.356, "largest_force_left_eV_per_angstrom": 0.634, "dopants": {"Ca": {"effective_coordination_number": 4.78, "oxygen_bond_angstrom": 2.335, "share_of_its_oxygens_on_Si": 0.26, "share_of_its_oxygens_on_Hf": 0.74}, "Sr": {"effective_coordination_number": 4.84, "oxygen_bond_angstrom": 2.504, "share_of_its_oxygens_on_Si": 0.47, "share_of_its_oxygens_on_Hf": 0.53}}, "Si_O_Si_bridges": 45, "oxygens_on_one_Si": 6, "O_O_bonds": 0}, "structure_from_the_learned_potentials": {"cell_angstrom": [10.5, 10.5, 29.0], "elements": "O O O Si O O Si O O Si Si Si O O Si Si O Si O Si O Si Si Si O O Si O Si O O O Si Si O O Si O O Si O O Si O O O O O O O O O O Si O Si Si O O Si O O O O O O O O Si O O O O Hf Hf O O O O O O O O Hf Hf O O Hf O O O Hf O O O O Hf Hf O O O O Hf O Hf O O O Hf O Hf Hf O O O O O Hf Hf Hf O O O Hf Hf O O Hf O Hf O O O Hf O Hf O O O O Hf O Hf O O O Ca Ca Sr Ca O Sr Sr O O Sr O Ca O O", "tags": "0110111100111100010000100000110111010111101111010000110011100111100010102121122122212112121111111122221112222122121112211221221112222211211222111111111111111111", "positions_angstrom": [[9.99, 1.163, 5.435], [6.759, 1.393, 10.916], [3.016, 9.353, 14.649], [6.334, 0.602, 7.224], [10.138, 8.384, 9.411], [9.143, 5.126, 11.628], [7.198, 2.912, 11.43], [2.477, 0.361, 11.71], [8.33, 4.993, 7.927], [7.31, 4.896, 9.191], [10.483, 1.806, 9.332], [4.272, 8.718, 9.903], [8.101, 9.616, 10.82], [0.091, 2.945, 10.506], [10.016, 8.405, 7.815], [2.273, 7.023, 7.045], [2.165, 5.665, 6.147], [8.153, 6.407, 11.503], [5.89, 4.426, 8.511], [10.462, 2.546, 6.224], [2.137, 4.033, 8.216], [7.879, 7.685, 6.001], [4.222, 3.69, 11.64], [8.198, 4.75, 6.31], [9.816, 9.944, 7.314], [5.176, 10.099, 6.672], [4.969, 8.501, 6.894], [7.59, 0.715, 6.206], [4.062, 0.753, 11.507], [7.408, 6.259, 10.054], [8.616, 7.689, 7.439], [4.09, 2.23, 10.9], [0.095, 4.396, 11.343], [9.538, 8.851, 10.83], [2.608, 6.528, 8.57], [7.774, 3.623, 10.082], [9.007, 10.452, 5.989], [3.582, 3.73, 13.078], [4.765, 7.684, 11.05], [7.663, 0.441, 9.976], [5.487, 8.82, 13.394], [3.49, 7.952, 6.45], [5.342, 7.419, 12.561], [9.235, 7.586, 11.743], [9.083, 1.119, 9.693], [4.623, 0.617, 13.018], [8.546, 9.016, 5.238], [0.621, 3.996, 12.796], [6.987, 0.029, 8.59], [0.841, 7.789, 7.094], [8.214, 6.169, 5.468], [1.482, 3.083, 5.863], [4.717, 10.209, 10.421], [4.432, 9.867, 14.18], [6.249, 7.796, 6.156], [5.566, 3.624, 7.112], [2.388, 5.132, 9.436], [6.901, 6.728, 12.51], [1.167, 0.696, 9.481], [2.477, 4.132, 6.631], [10.492, 2.224, 7.806], [8.175, 2.608, 12.662], [5.226, 0.076, 15.389], [2.602, 8.935, 9.904], [5.888, 3.82, 11.832], [5.664, 2.043, 7.425], [4.088, 3.887, 6.484], [4.992, 8.235, 8.483], [1.645, 10.092, 10.562], [6.736, 4.058, 6.064], [3.579, 4.724, 10.482], [9.41, 3.754, 5.88], [3.763, 0.369, 21.748], [9.405, 0.491, 19.669], [2.351, 5.626, 22.233], [2.658, 5.556, 20.041], [2.64, 9.167, 20.135], [8.972, 2.127, 23.713], [8.973, 9.123, 23.714], [0.051, 5.54, 19.81], [1.236, 0.376, 21.948], [6.487, 3.878, 21.948], [0.914, 9.127, 23.76], [1.452, 5.546, 18.006], [10.267, 0.376, 23.34], [2.808, 3.666, 18.046], [7.907, 9.302, 15.795], [2.352, 9.126, 22.234], [5.527, 3.72, 17.873], [8.972, 5.628, 23.716], [2.785, 0.68, 17.892], [9.365, 3.909, 19.655], [7.973, 2.149, 20.038], [7.617, 1.862, 16.349], [7.93, 5.635, 20.094], [9.805, 1.346, 14.848], [9.364, 7.154, 19.579], [6.83, 2.105, 18.293], [9.015, 7.37, 21.756], [3.722, 9.124, 23.706], [9.015, 0.371, 21.757], [0.913, 2.127, 23.761], [9.028, 7.615, 16.361], [2.722, 7.207, 17.893], [1.443, 2.159, 18.591], [6.488, 0.378, 21.948], [3.762, 3.873, 21.75], [1.234, 3.876, 21.945], [5.015, 7.376, 23.335], [7.916, 7.42, 18.129], [7.603, 9.127, 22.241], [2.35, 2.127, 22.233], [5.028, 8.969, 19.252], [6.161, 2.126, 23.762], [5.13, 5.777, 19.526], [0.052, 0.766, 17.912], [0.036, 2.18, 20.077], [5.014, 0.375, 23.334], [10.267, 3.875, 23.339], [9.207, 0.299, 16.43], [5.202, 2.151, 19.905], [1.237, 7.375, 21.947], [6.488, 7.378, 21.95], [4.127, 3.886, 19.591], [5.015, 3.876, 23.334], [6.162, 5.626, 23.762], [8.008, 0.195, 18.289], [3.708, 7.463, 19.611], [6.002, 6.468, 16.654], [7.602, 2.127, 22.24], [3.72, 2.124, 23.704], [3.722, 5.627, 23.705], [0.915, 5.625, 23.76], [10.267, 7.375, 23.339], [9.719, 9.071, 19.902], [6.634, 5.563, 18.237], [3.764, 7.372, 21.749], [5.393, 0.725, 17.939], [8.674, 6.044, 15.273], [9.012, 3.874, 21.757], [7.602, 5.627, 22.242], [6.162, 9.128, 23.761], [4.083, 0.346, 19.541], [1.051, 5.33, 10.387], [10.39, 9.118, 16.11], [0.212, 3.706, 18.034], [1.986, 9.119, 16.759], [6.23, 9.18, 17.318], [6.376, 5.383, 14.643], [10.494, 1.799, 12.856], [1.33, 5.205, 16.076], [2.288, 5.502, 13.944], [9.621, 3.877, 15.871], [2.69, 2.087, 20.15], [0.281, 9.718, 11.435], [7.172, 0.742, 14.087], [8.074, 4.021, 18.06], [4.186, 1.817, 16.512], [10.413, 6.967, 17.767], [4.497, 6.399, 13.412]]}, "structure_after_r2SCAN": {"cell_angstrom": [10.5, 10.5, 29.0], "elements": "O O O Si O O Si O O Si Si Si O O Si Si O Si O Si O Si Si Si O O Si O Si O O O Si Si O O Si O O Si O O Si O O O O O O O O O O Si O Si Si O O Si O O O O O O O O Si O O O O Hf Hf O O O O O O O O Hf Hf O O Hf O O O Hf O O O O Hf Hf O O O O Hf O Hf O O O Hf O Hf Hf O O O O O Hf Hf Hf O O O Hf Hf O O Hf O Hf O O O Hf O Hf O O O O Hf O Hf O O O Ca Ca Sr Ca O Sr Sr O O Sr O Ca O O", "tags": "0110111100111100010000100000110111010111101111010000110011100111100010102121122122212112121111111122221112222122121112211221221112222211211222111111111111111111", "positions_angstrom": [[9.99, 1.163, 5.435], [6.904, 1.387, 10.99], [3.477, 9.461, 14.558], [6.334, 0.602, 7.224], [10.196, 8.377, 9.39], [9.22, 5.053, 11.554], [7.113, 2.993, 11.459], [2.656, 0.327, 11.606], [8.33, 4.993, 7.927], [7.31, 4.896, 9.191], [10.547, 1.768, 9.327], [4.337, 8.608, 9.924], [8.222, 9.628, 10.817], [0.238, 2.898, 10.476], [10.016, 8.405, 7.815], [2.273, 7.023, 7.045], [2.165, 5.665, 6.147], [8.298, 6.357, 11.431], [5.89, 4.426, 8.511], [10.462, 2.546, 6.224], [2.137, 4.033, 8.216], [7.879, 7.685, 6.001], [4.158, 3.572, 11.39], [8.198, 4.75, 6.31], [9.816, 9.944, 7.314], [5.176, 10.099, 6.672], [4.969, 8.501, 6.894], [7.59, 0.715, 6.206], [4.258, 0.706, 11.359], [7.509, 6.277, 9.996], [8.616, 7.689, 7.439], [4.184, 2.125, 10.603], [0.153, 4.318, 11.339], [9.651, 8.844, 10.828], [2.608, 6.528, 8.57], [7.758, 3.619, 10.086], [9.007, 10.452, 5.989], [3.373, 3.461, 12.75], [4.796, 7.492, 10.996], [7.731, 0.44, 9.966], [5.704, 8.769, 13.082], [3.49, 7.952, 6.45], [5.513, 7.28, 12.479], [9.361, 7.541, 11.682], [9.123, 1.124, 9.623], [4.832, 0.688, 12.852], [8.546, 9.016, 5.238], [0.742, 4.023, 12.775], [6.987, 0.029, 8.59], [0.841, 7.789, 7.094], [8.214, 6.169, 5.468], [1.482, 3.083, 5.863], [4.89, 10.072, 10.39], [4.866, 9.889, 13.972], [6.249, 7.796, 6.156], [5.566, 3.624, 7.112], [2.341, 5.142, 9.4], [7.064, 6.638, 12.427], [1.222, 0.64, 9.445], [2.477, 4.132, 6.631], [10.492, 2.224, 7.806], [7.798, 2.991, 12.892], [5.918, 0.004, 15.01], [2.69, 8.885, 9.897], [5.735, 3.878, 11.595], [5.664, 2.043, 7.425], [4.088, 3.887, 6.484], [4.992, 8.235, 8.483], [1.735, 10.048, 10.521], [6.736, 4.058, 6.064], [3.551, 4.701, 10.371], [9.41, 3.754, 5.88], [4.717, 0.188, 21.248], [10.323, 0.316, 19.186], [3.304, 5.445, 21.733], [3.56, 5.354, 19.55], [3.531, 8.986, 19.602], [9.925, 1.946, 23.213], [9.927, 8.942, 23.214], [0.956, 5.354, 19.262], [2.189, 0.196, 21.448], [7.44, 3.697, 21.448], [1.867, 8.946, 23.26], [2.283, 5.367, 17.534], [11.221, 0.195, 22.84], [3.672, 3.488, 17.525], [8.688, 9.199, 15.298], [3.305, 8.945, 21.733], [6.393, 3.571, 17.273], [9.926, 5.447, 23.215], [3.706, 0.527, 17.472], [10.252, 3.714, 19.15], [8.895, 1.982, 19.549], [8.449, 1.689, 15.859], [8.84, 5.454, 19.594], [10.799, 1.327, 14.542], [10.249, 6.981, 19.074], [7.721, 1.933, 17.821], [9.968, 7.19, 21.256], [4.675, 8.943, 23.206], [9.969, 0.19, 21.257], [1.866, 1.946, 23.261], [9.778, 7.486, 15.885], [3.557, 6.998, 17.436], [2.328, 1.974, 18.112], [7.441, 0.198, 21.448], [4.716, 3.692, 21.25], [2.188, 3.695, 21.445], [5.968, 7.195, 22.835], [8.759, 7.268, 17.681], [8.557, 8.946, 21.741], [3.303, 1.946, 21.732], [5.91, 8.759, 18.751], [7.114, 1.945, 23.261], [6.028, 5.578, 19.087], [1.03, 0.452, 17.448], [0.955, 1.991, 19.597], [5.968, 0.194, 22.833], [11.221, 3.694, 22.839], [10.085, 0.139, 15.959], [6.126, 2.042, 19.375], [2.19, 7.194, 21.447], [7.442, 7.197, 21.45], [4.995, 3.721, 19.102], [5.968, 3.695, 22.834], [7.115, 5.445, 23.262], [8.942, 0.089, 17.79], [4.605, 7.267, 19.116], [6.761, 6.433, 16.315], [8.555, 1.946, 21.74], [4.674, 1.943, 23.203], [4.675, 5.446, 23.205], [1.868, 5.444, 23.26], [11.221, 7.194, 22.839], [10.587, 8.891, 19.391], [7.511, 5.422, 17.797], [4.718, 7.191, 21.248], [6.312, 0.531, 17.498], [9.33, 5.949, 14.801], [9.966, 3.694, 21.257], [8.556, 5.446, 21.742], [7.115, 8.947, 23.261], [5.0, 0.159, 19.062], [1.04, 5.325, 10.366], [11.16, 8.944, 15.568], [1.044, 3.462, 17.526], [2.562, 9.023, 16.716], [6.961, 8.952, 16.766], [6.882, 5.113, 14.411], [12.227, 1.953, 13.026], [2.015, 5.01, 15.63], [2.454, 5.727, 13.539], [10.259, 3.737, 15.378], [3.615, 1.948, 19.652], [0.429, 9.64, 11.425], [7.847, 0.631, 13.739], [8.92, 3.857, 17.582], [5.058, 1.796, 16.19], [11.271, 6.873, 17.258], [4.773, 6.235, 13.384]]}, "run_times": ["melt and quench of 2 cells with the learned potential PET-MAD, 64 runs (160 atoms): 1,929 to 5,325 s each on 4 vCPUs (AMD EPYC, Intel Xeon).", "r²SCAN relaxation, 127 runs (160 atoms): 106 to 887 s each on 16 vCPUs (AMD EPYC, Intel Xeon).", "HSE06 single point, 4 runs (160 atoms): 398 to 723 s each on 16 vCPUs (AMD EPYC, Intel Xeon)."]}